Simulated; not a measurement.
{"subject": "A step of wet etching: the Si–C bond of Si(OH)F₂–CH₃, attacked in water by H₂O₂, as an oxidant, with 3 further water molecules", "context": "The cluster is a free molecule that stands for one site of a low-k organosilicate, with no lattice to hold it. The etchant is met in peroxide baths. Clusters and etchants are crossed systematically, so this needn't be a workable etch, and one step's rate isn't a film's etch rate.", "cluster_smiles": "O[Si:1](F)(F)[CH3:2]", "etchant_smiles": "[OH:3][OH:4]", "numbered_atoms": "1 is the centre, 2 leaves it, and 3 or an atom like it attacks, and parts from 4. Protons on N, O, S and halogens are free to move, so the names are of the starting forms.", "total_charge": 0, "method": {"search": "A learned potential (OrbMol-v2), with a correction for the solvent that we fitted to DFT, searched at random for the complexes, intermediates and saddles, with protons passing directly or by way of the other molecules. It kept only paths on which the named etchant breaks the named bond, though a water may bind the centre too, and which leave the cluster's other bonds whole. So an attack by another of the molecules, on another bond or on a capping group may be faster. Most of that search ran on a quicker network that we taught to copy the potential, which then refined the lowest. All structures are closed shells, so no path by way of radicals, or of the solid's own electrons and holes, was searched.", "structures_and_vibrations": "B3LYP-D4 in PySCF, in a C-PCM continuum of water with SMD's radii (but at least 2 Å for metals), then converged the lowest candidates, followed each saddle downhill to both its ends by relaxations in short steps, and gave the vibrations, by differences of its forces. Its basis is def2-SVP on H to F, and def2-TZVP on heavier atoms without the main groups' f functions, with diffuse functions on N, chalcogens and halogens. Every structure, vibration and energy here is from DFT or beyond. ", "energies": "Final energies are single points by PySCF, in the def2-TZVPD basis with density fitting, in SMD's continuum of water at 25 °C, with SMD18's radii for Br and I and at least 2 Å for each metal. Elements past Kr have def2's scalar-relativistic core potentials, and there is no other relativity, no spin–orbit coupling and no counterpoise correction. The second continuum is C-PCM, with 1.2 times the van der Waals radii (1.32 Å for H, and at least 2.4 Å for metals) and no surface tensions. The values in a vacuum are on the same structures. There most ions with two or more negative charges don't bind their last electrons, which only the basis holds in. CCSD(T) is a composite estimate of its basis limit in a vacuum, with ωB97M-V's solvation energy added: Hartree–Fock in quadruple zeta, MP2's correlation extrapolated from triple and quadruple zeta (both by PySCF), and Psi4's DLPNO-CCSD(T) less its local MP2 in triple zeta, with its normal cut-offs, but for a tight one on pairs and looser ones on triples. The bases are jun-cc-pV(n+d)Z for H, B to F and Al to Cl, cc-pwCVnZ for the d block, and aug-cc-pwCVnZ less its highest diffuse shell for the heavier p block, with core potentials from Cu on. The d block's outer cores and the heavier p block's d shells are correlated, and other cores are frozen. On 14 small reactions of ours, the local approximation was 0.014 eV (0.6% of their mean size) from canonical CCSD(T) on average, and at most 0.04 eV (3%), and bound every complex a little too weakly.", "charges_and_bond_orders": "Charges, Wiberg's bond orders (both in intrinsic atomic orbitals) and frontier levels are ωB97M-V's in SMD. Atoms are numbered by their lines in that point's own structure, and angles are in degrees.", "free_energies": "A free energy adds to each method's energy the zero-point and thermal terms of a rigid rotor and harmonic oscillator, with Grimme's free-rotor entropy for soft modes, at 1 mol/L. Each state is the lowest arrangement that was found for it, with no symmetry number or entropy of conformers, so values are for one bond. Changes of conformer and of hydrogen bonds, the moves of protons away from an intermediate's centre or within the reactants' and products' complexes, and a metal's uptake of water are all taken to be fast.", "barriers_and_rates": "The barrier is the largest rise in free energy along the path, from the separate reactants, their complex, or any intermediate that is reached before that rise's top. B3LYP-D4, with estimated thermal terms, judges which minima off the path are so reached. But where such a minimum seemed deep enough to raise the barrier, and its way in lay within about 30 kJ/mol of that top, ωB97M-V at 25 °C settles it for all methods. Every method's barrier is along the path that is lowest by ωB97M-V, which needn't be its own lowest. Rates are Eyring's, with no tunnelling or recrossing. The continuum is that of pure water at 25 °C at every temperature, which is a rough stand-in for a hot or concentrated bath, and its own entropy is counted in the energy. Bringing molecules together costs a gas's entropy here, so a barrier from the separate reactants probably grows too fast with temperature, by roughly 15 kJ/mol in 100 K, and these rates give no reliable activation energy."}, "known_errors": "These calculations missed their check against measurements, in every method. On 31 measured rates of molecules in water, ωB97M-V's barriers are 13 kJ/mol (17%) off on average, which is over a hundredfold in rate. It orders 49 of 53 clearly different pairs of molecules' rates rightly, but its differences are about as far off as the measured ones are large. Against 19 etch rates of Si, Ge and their compounds, each taken as one site's barrier, it's 27 kJ/mol (30%) off, and orders only 16 of 21 clear pairs rightly, so it doesn't predict selectivities. Its 22 activation energies are 30 kJ/mol (51%) too low on average. No molecule tested an oxidation, fluoride's attack on Si, or any bond of Si or Ge but Si–O, and nothing tested HfO₂, ZrO₂, a low-k film or any III–V compound but AlN. In our oxidations by peroxides, ωB97M-V is on average 14 kJ/mol (about 12% of the barrier) above CCSD(T) at 100 highest saddles whose O–O is over 1.7 Å, by up to 49, but on average level with it at 292 shorter ones. So a barrier with a long O–O is probably too high, and its choice between two mechanisms with unlike O–O lengths is unreliable. The products' complex is the lowest oxidised form that was found, which may lie further steps beyond the last saddle. In our own tests, three new searches in place of the one, with an earlier and less thorough way of following them up, moved 102 barriers by 4 kJ/mol (6%) on average, 13 of them by over 10, and by at most 26. Converging and vibrating the structures again in a triple-zeta basis on every atom moved 21 smaller cases' barriers by 1.2 kJ/mol (1.4%) on average, and by at most 4. The forces leave out the grid's response. Adding it, on a finer grid, moved 34 structures' free energies by 0.3 kJ/mol on average (0.4% of a typical barrier), and by at most 3.", "separate_reactants": {"about": "The zero of every level is the cluster alone at 1 mol/L, and the etchant together with its waters at 1 mol/L, each in the continuum.", "cluster": {"centre": "Si2", "centre's_charge": 1.98, "centre's_neighbours": [{"atoms": "Si2–C1", "group": "CH₃, which leaves", "length_ang": 1.822, "bond_order": 0.84, "charge": -0.96}, {"atoms": "Si2–O3", "group": "OH", "length_ang": 1.622, "bond_order": 0.8, "charge": -0.91, "hydrogen_bonds_accepted": 0, "angle_from_the_leaving_atom": 112}, {"atoms": "Si2–F4", "group": "F", "length_ang": 1.613, "bond_order": 0.63, "charge": -0.59, "hydrogen_bonds_accepted": 0, "angle_from_the_leaving_atom": 112}, {"atoms": "Si2–F5", "group": "F", "length_ang": 1.613, "bond_order": 0.63, "charge": -0.59, "hydrogen_bonds_accepted": 0, "angle_from_the_leaving_atom": 112}], "highest_filled_eV": -12.235, "lowest_empty_eV": 0.772}, "etchant_with_its_waters": {"molecules": "H₂O₂ + 3 H₂O", "highest_filled_eV": -10.452}}, "mechanism": "oxidation in several steps", "lowest_path_found": [{"point": "the reactants' complex", "molecules": "SiCH₄OF₂ + H₂O₂ + 3 H₂O", "free_energy_at_25_C_kJ_per_mol": {"ωB97M-V": 24.3, "PBE0-D3(BJ)": 19.8, "r²SCAN-D4": 17.6, "LC-ωPBE-D3(BJ)": 26.6, "CCSD(T)": 27.8, "ωB97M-V in C-PCM": 25.2}, "energy_without_thermal_terms_by_ωB97M-V_kJ_per_mol": -31.3, "centre": "Si2", "centre's_charge": 1.95, "centre's_neighbours": [{"atoms": "Si2–C5", "group": "CH₃, which leaves", "length_ang": 1.824, "bond_order": 0.84, "charge": -0.95}, {"atoms": "Si2–O1", "group": "OH", "length_ang": 1.604, "bond_order": 0.85, "charge": -0.93, "hydrogen_bonds_accepted": 0, "angle_from_the_leaving_atom": 114}, {"atoms": "Si2–F3", "group": "F", "length_ang": 1.622, "bond_order": 0.61, "charge": -0.58, "hydrogen_bonds_accepted": 1, "angle_from_the_leaving_atom": 110}, {"atoms": "Si2–F4", "group": "F", "length_ang": 1.624, "bond_order": 0.61, "charge": -0.57, "hydrogen_bonds_accepted": 1, "angle_from_the_leaving_atom": 110}], "imaginary_modes_counted_as_real_per_cm": ["14i"]}, {"point": "saddle 1", "what": "Between the two ends of its descents, Si2–O6 forms and H17 moves from O6 to O8.", "unstable_mode_per_cm": "479i", "that_mode_mostly_changes": ["O8–H17", "O6–H17"], "free_energy_at_25_C_kJ_per_mol": {"ωB97M-V": 52.0, "PBE0-D3(BJ)": 49.5, "r²SCAN-D4": 39.0, "LC-ωPBE-D3(BJ)": 51.6, "CCSD(T)": 60.5, "ωB97M-V in C-PCM": 55.4}, "energy_without_thermal_terms_by_ωB97M-V_kJ_per_mol": 0.7, "note": "By ωB97M-V, with the thermal terms, it lies under a neighbouring minimum, and so is no barrier from that side.", "centre": "Si2", "centre's_charge": 1.88, "centre's_neighbours": [{"atoms": "Si2–C5", "group": "CH₃, which leaves", "length_ang": 1.857, "bond_order": 0.79, "charge": -0.94}, {"atoms": "Si2–O1", "group": "OH", "length_ang": 1.68, "bond_order": 0.69, "charge": -0.87, "hydrogen_bonds_accepted": 1, "angle_from_the_leaving_atom": 124}, {"atoms": "Si2–F3", "group": "F", "length_ang": 1.635, "bond_order": 0.61, "charge": -0.6, "hydrogen_bonds_accepted": 0, "angle_from_the_leaving_atom": 119}, {"atoms": "Si2–F4", "group": "F", "length_ang": 1.69, "bond_order": 0.53, "charge": -0.64, "hydrogen_bonds_accepted": 0, "angle_from_the_leaving_atom": 96}, {"atoms": "Si2–O6", "group": "OH(O)", "length_ang": 1.952, "bond_order": 0.37, "charge": -0.44, "hydrogen_bonds_accepted": 0, "angle_from_the_leaving_atom": 87}], "other_changing_bonds": [{"atoms": "O6–H17", "length_ang": 1.205, "bond_order": 0.42}, {"atoms": "O8–H17", "length_ang": 1.212, "bond_order": 0.42}]}, {"point": "intermediate 1", "what": "an adduct", "molecules": "SiCH₅O₃F₂⁻ + H₃O⁺ + 2 H₂O", "free_energy_at_25_C_kJ_per_mol": {"ωB97M-V": 61.4, "PBE0-D3(BJ)": 58.9, "r²SCAN-D4": 48.4, "LC-ωPBE-D3(BJ)": 61.5, "CCSD(T)": 69.9, "ωB97M-V in C-PCM": 69.5}, "energy_without_thermal_terms_by_ωB97M-V_kJ_per_mol": 0.2, "centre": "Si2", "centre's_charge": 1.87, "centre's_neighbours": [{"atoms": "Si2–C5", "group": "CH₃, which leaves", "length_ang": 1.866, "bond_order": 0.77, "charge": -0.93}, {"atoms": "Si2–O1", "group": "OH", "length_ang": 1.691, "bond_order": 0.68, "charge": -0.87, "hydrogen_bonds_accepted": 1, "angle_from_the_leaving_atom": 125}, {"atoms": "Si2–F3", "group": "F", "length_ang": 1.645, "bond_order": 0.6, "charge": -0.6, "hydrogen_bonds_accepted": 0, "angle_from_the_leaving_atom": 120}, {"atoms": "Si2–F4", "group": "F", "length_ang": 1.712, "bond_order": 0.5, "charge": -0.65, "hydrogen_bonds_accepted": 0, "angle_from_the_leaving_atom": 94}, {"atoms": "Si2–O6", "group": "O(O)", "length_ang": 1.856, "bond_order": 0.45, "charge": -0.51, "hydrogen_bonds_accepted": 1, "angle_from_the_leaving_atom": 88}]}, {"point": "saddle 2", "what": "Between the two ends of its descents, C5–O6 forms, Si2–C5 breaks, O6–O7 breaks and H16 moves from O8 to O7.", "unstable_mode_per_cm": "530i", "that_mode_mostly_changes": ["O6–O7", "C5–O6"], "free_energy_at_25_C_kJ_per_mol": {"ωB97M-V": 147.0, "PBE0-D3(BJ)": 129.1, "r²SCAN-D4": 87.9, "LC-ωPBE-D3(BJ)": 168.4, "CCSD(T)": 142.6, "ωB97M-V in C-PCM": 147.0}, "energy_without_thermal_terms_by_ωB97M-V_kJ_per_mol": 94.4, "centre": "Si2", "centre's_charge": 1.92, "centre's_neighbours": [{"atoms": "Si2–C5", "group": "CH₃, which leaves", "length_ang": 2.012, "bond_order": 0.52, "charge": -0.81}, {"atoms": "Si2–O1", "group": "OH", "length_ang": 1.673, "bond_order": 0.69, "charge": -0.9, "hydrogen_bonds_accepted": 1, "angle_from_the_leaving_atom": 93}, {"atoms": "Si2–F3", "group": "F", "length_ang": 1.669, "bond_order": 0.56, "charge": -0.62, "hydrogen_bonds_accepted": 0, "angle_from_the_leaving_atom": 169}, {"atoms": "Si2–F4", "group": "F", "length_ang": 1.643, "bond_order": 0.58, "charge": -0.6, "hydrogen_bonds_accepted": 0, "angle_from_the_leaving_atom": 92}, {"atoms": "Si2–O6", "group": "O(O)", "length_ang": 1.684, "bond_order": 0.64, "charge": -0.52, "hydrogen_bonds_accepted": 0, "angle_from_the_leaving_atom": 74}], "other_changing_bonds": [{"atoms": "C5–O6", "length_ang": 2.229, "bond_order": 0.25}, {"atoms": "O6–O7", "length_ang": 1.702, "bond_order": 0.67}, {"atoms": "O7–H16", "length_ang": 1.034, "bond_order": 0.64}, {"atoms": "O8–H16", "length_ang": 1.521, "bond_order": 0.2}]}, {"point": "the products' complex", "molecules": "SiH₂O₂F₂ + CH₄O + 3 H₂O", "free_energy_at_25_C_kJ_per_mol": {"ωB97M-V": -309.5, "PBE0-D3(BJ)": -311.9, "r²SCAN-D4": -315.3, "LC-ωPBE-D3(BJ)": -308.9, "CCSD(T)": -316.4, "ωB97M-V in C-PCM": -312.4}, "energy_without_thermal_terms_by_ωB97M-V_kJ_per_mol": -369.9, "centre": "Si2", "centre's_charge": 2.05, "centre's_neighbours": [{"atoms": "Si2–C5", "group": "CH₃(O), which leaves", "length_ang": 4.286, "bond_order": 0, "charge": -0.21}, {"atoms": "Si2–O1", "group": "OH", "length_ang": 1.599, "bond_order": 0.83, "charge": -0.95, "hydrogen_bonds_accepted": 0}, {"atoms": "Si2–F3", "group": "F", "length_ang": 1.618, "bond_order": 0.6, "charge": -0.58, "hydrogen_bonds_accepted": 1}, {"atoms": "Si2–F4", "group": "F", "length_ang": 1.601, "bond_order": 0.63, "charge": -0.59, "hydrogen_bonds_accepted": 0}, {"atoms": "Si2–O10", "group": "OH", "length_ang": 1.599, "bond_order": 0.83, "charge": -0.94, "hydrogen_bonds_accepted": 0}]}], "barrier": {"at_25_C_kJ_per_mol": {"ωB97M-V": 147.0, "PBE0-D3(BJ)": 129.1, "r²SCAN-D4": 87.9, "LC-ωPBE-D3(BJ)": 168.4, "CCSD(T)": 142.6, "ωB97M-V in C-PCM": 147.0}, "range_over_the_methods_kJ_per_mol": 80.5, "that_range_as_percent_of_ωB97M-V's_barrier": 55, "by_ωB97M-V_it_runs": "from the separate reactants to saddle 2", "its_parts_by_ωB97M-V_kJ_per_mol": {"energy_in_a_vacuum": 67.3, "the_continuum": 27.0, "zero_point_energy": 1.5, "thermal_enthalpy": -0.6, "minus_T_times_entropy": 51.7}, "the_same_rise_by_the_structures'_B3LYP-D4_kJ_per_mol": 125.8}, "rates": [{"celsius": 25, "barrier_by_ωB97M-V_kJ_per_mol": 147.0, "log10_of_the_rate_per_second_with_1_mol_per_L_of_etchant": {"ωB97M-V": -13.0, "PBE0-D3(BJ)": -9.8, "r²SCAN-D4": -2.6, "LC-ωPBE-D3(BJ)": -16.7, "CCSD(T)": -12.2, "ωB97M-V in C-PCM": -13.0}, "log10_of_the_dilute_rate_constant_from_the_separate_reactants_by_ωB97M-V_L_per_mol_s": -13.0}, {"celsius": 80, "barrier_by_ωB97M-V_kJ_per_mol": 157.3, "log10_of_the_rate_per_second_with_1_mol_per_L_of_etchant": {"ωB97M-V": -10.4, "PBE0-D3(BJ)": -7.7, "r²SCAN-D4": -1.7, "LC-ωPBE-D3(BJ)": -13.6, "CCSD(T)": -9.8, "ωB97M-V in C-PCM": -10.4}}], "another_path": {"mechanism": "oxidation in several steps", "points": ["the reactants' complex", {"point": "saddle 3", "what": "Between the two ends of its descents, Si2–O7 forms, H16 moves from O7 to O8 and H18 moves from O8 to O1.", "unstable_mode_per_cm": "129i", "that_mode_mostly_changes": ["O7–H16", "O1–H18"], "free_energy_at_25_C_kJ_per_mol": {"ωB97M-V": 99.2, "PBE0-D3(BJ)": 99.2, "r²SCAN-D4": 84.9, "LC-ωPBE-D3(BJ)": 102.0, "CCSD(T)": 107.8, "ωB97M-V in C-PCM": 104.5}, "energy_without_thermal_terms_by_ωB97M-V_kJ_per_mol": 41.4, "centre": "Si2", "centre's_charge": 1.86, "centre's_neighbours": [{"atoms": "Si2–C5", "group": "CH₃, which leaves", "length_ang": 1.862, "bond_order": 0.78, "charge": -0.94}, {"atoms": "Si2–O1", "group": "OH", "length_ang": 1.683, "bond_order": 0.69, "charge": -0.86, "hydrogen_bonds_accepted": 1, "angle_from_the_leaving_atom": 121}, {"atoms": "Si2–F3", "group": "F", "length_ang": 1.65, "bond_order": 0.59, "charge": -0.59, "hydrogen_bonds_accepted": 0, "angle_from_the_leaving_atom": 122}, {"atoms": "Si2–F4", "group": "F", "length_ang": 1.723, "bond_order": 0.49, "charge": -0.62, "hydrogen_bonds_accepted": 1, "angle_from_the_leaving_atom": 94}, {"atoms": "Si2–O7", "group": "O(O)", "length_ang": 1.869, "bond_order": 0.46, "charge": -0.54, "hydrogen_bonds_accepted": 1, "angle_from_the_leaving_atom": 88}], "other_changing_bonds": [{"atoms": "O1–H18", "length_ang": 1.465, "bond_order": 0.22}, {"atoms": "O7–H16", "length_ang": 1.578, "bond_order": 0.17}, {"atoms": "O8–H16", "length_ang": 1.032, "bond_order": 0.65}, {"atoms": "O8–H18", "length_ang": 1.059, "bond_order": 0.59}]}, {"point": "intermediate 2", "what": "an adduct", "molecules": "SiCH₆O₃F₂ + 3 H₂O", "free_energy_at_25_C_kJ_per_mol": {"ωB97M-V": 63.2, "PBE0-D3(BJ)": 63.9, "r²SCAN-D4": 51.9, "LC-ωPBE-D3(BJ)": 64.9, "CCSD(T)": 69.9, "ωB97M-V in C-PCM": 65.1}, "energy_without_thermal_terms_by_ωB97M-V_kJ_per_mol": 10.3, "centre": "Si2", "centre's_charge": 1.89, "centre's_neighbours": [{"atoms": "Si2–C5", "group": "CH₃, which leaves", "length_ang": 1.863, "bond_order": 0.78, "charge": -0.93}, {"atoms": "Si2–O1", "group": "OH₂", "length_ang": 1.741, "bond_order": 0.56, "charge": -0.72, "hydrogen_bonds_accepted": 0, "angle_from_the_leaving_atom": 122}, {"atoms": "Si2–F3", "group": "F", "length_ang": 1.646, "bond_order": 0.6, "charge": -0.6, "hydrogen_bonds_accepted": 0, "angle_from_the_leaving_atom": 123}, {"atoms": "Si2–F4", "group": "F", "length_ang": 1.702, "bond_order": 0.51, "charge": -0.65, "hydrogen_bonds_accepted": 0, "angle_from_the_leaving_atom": 94}, {"atoms": "Si2–O7", "group": "O(O)", "length_ang": 1.79, "bond_order": 0.52, "charge": -0.55, "hydrogen_bonds_accepted": 1, "angle_from_the_leaving_atom": 90}], "imaginary_modes_counted_as_real_per_cm": ["25i"]}, {"point": "saddle 4", "what": "Between the two ends of its descents, C5–O6 forms, Si2–C5 breaks, O6–O7 breaks, H16 moves from O8 to O7, H18 moves from O9 to O8 and H21 moves from O1 to O9.", "unstable_mode_per_cm": "552i", "that_mode_mostly_changes": ["O6–O7", "O8–H16", "C5–O6", "O7–H16"], "free_energy_at_25_C_kJ_per_mol": {"ωB97M-V": 149.1, "PBE0-D3(BJ)": 132.3, "r²SCAN-D4": 92.5, "LC-ωPBE-D3(BJ)": 167.6, "CCSD(T)": 149.1, "ωB97M-V in C-PCM": 151.8}, "energy_without_thermal_terms_by_ωB97M-V_kJ_per_mol": 98.8, "centre": "Si2", "centre's_charge": 1.91, "centre's_neighbours": [{"atoms": "Si2–C5", "group": "CH₃, which leaves", "length_ang": 2.0, "bond_order": 0.55, "charge": -0.84}, {"atoms": "Si2–O1", "group": "OH", "length_ang": 1.662, "bond_order": 0.71, "charge": -0.9, "hydrogen_bonds_accepted": 1, "angle_from_the_leaving_atom": 98}, {"atoms": "Si2–F3", "group": "F", "length_ang": 1.67, "bond_order": 0.55, "charge": -0.63, "hydrogen_bonds_accepted": 0, "angle_from_the_leaving_atom": 167}, {"atoms": "Si2–F4", "group": "F", "length_ang": 1.649, "bond_order": 0.57, "charge": -0.61, "hydrogen_bonds_accepted": 0, "angle_from_the_leaving_atom": 91}, {"atoms": "Si2–O6", "group": "O(O)", "length_ang": 1.702, "bond_order": 0.62, "charge": -0.5, "hydrogen_bonds_accepted": 0, "angle_from_the_leaving_atom": 75}], "other_changing_bonds": [{"atoms": "C5–O6", "length_ang": 2.255, "bond_order": 0.21}, {"atoms": "O6–O7", "length_ang": 1.669, "bond_order": 0.71}, {"atoms": "O7–H16", "length_ang": 1.089, "bond_order": 0.55}, {"atoms": "O8–H16", "length_ang": 1.378, "bond_order": 0.28}], "other_imaginary_modes_counted_as_real_per_cm": ["15i"]}, "the products' complex"], "barrier_at_25_C_kJ_per_mol": {"ωB97M-V": 149.1, "PBE0-D3(BJ)": 132.3, "r²SCAN-D4": 92.5, "LC-ωPBE-D3(BJ)": 167.6, "CCSD(T)": 149.1, "ωB97M-V in C-PCM": 151.8}}, "net_reaction": {"about": "That bond's reaction with the neutral reagent, between separate molecules in the continuum with no explicit water, each at 1 mol/L but for water, which is pure. The path's own products may differ from these, as by taking up water. Against eight measured equilibria, ωB97M-V's net reactions are 28 kJ/mol (109%) too favourable for the four in which HF replaces a borate's OH, and 6 (47%) off on average for the rest.", "smiles": "C[Si](O)(F)F + OO >> CO[Si](O)(F)F + O", "free_energy_at_25_C_kJ_per_mol": {"ωB97M-V": -315.1, "PBE0-D3(BJ)": -308.8, "r²SCAN-D4": -312.2, "LC-ωPBE-D3(BJ)": -313.8, "CCSD(T)": -326.3, "ωB97M-V in C-PCM": -317.6}, "energy_without_thermal_terms_by_ωB97M-V_kJ_per_mol": -331.2}, "other_saddles_or_held_points": {"about": "These are the structures' own B3LYP-D4 energies, with no thermal terms, above the reactants' complex. None is on the paths above.", "list": [{"between": ["the reactants' complex", "an adduct"], "is_a_saddle": true, "energy_kJ_per_mol": 58.8, "changing_bonds_ang": ["Si–O 1.94"]}]}, "starts_in_the_search": 8235, "series": ["Si–CH₃, with OH or F on the centre, in which what changes is the number of F groups on the centre", "Si(OH)F₂–CH₃ with each etchant"], "structures_ang": {"the separate cluster": ["C -0.295 -0.477 1.139", "Si 0.006 0.411 -0.424", "O 0.866 -0.481 -1.469", "F 0.760 1.815 -0.174", "F -1.375 0.869 -1.122", "H -0.881 0.151 1.828", "H 0.661 -0.735 1.622", "H -0.852 -1.408 0.948", "H 1.111 -0.146 -2.347"], "the reactants' complex": ["O -0.114 -1.867 -0.385", "Si -1.262 -1.311 0.587", "F -0.621 -0.885 2.015", "F -1.816 0.112 0.036", "C -2.640 -2.480 0.832", "O 2.989 -0.314 -0.352", "O 1.979 -0.596 -1.339", "O -0.124 2.444 -0.028", "O 1.633 0.982 1.551", "O 1.418 1.833 -2.220", "H -0.922 1.885 -0.031", "H -3.391 -2.055 1.515", "H -3.126 -2.704 -0.131", "H -2.267 -3.423 1.261", "H 2.474 0.134 0.383", "H 0.678 -1.341 -0.706", "H 0.816 2.149 -1.504", "H -0.429 3.338 0.192", "H 1.050 0.373 2.031", "H 1.018 1.571 1.055", "H 1.772 0.307 -1.735", "H 0.884 1.847 -3.029"], "saddle 1": ["O 0.401 -2.026 0.369", "Si -0.590 -1.140 1.395", "F -2.007 -1.861 1.777", "F 0.162 -1.727 2.789", "C -0.351 0.663 1.772", "O -1.470 -0.582 -0.256", "O -1.790 -1.667 -1.151", "O -0.244 0.881 -1.735", "O 1.883 -0.700 -1.593", "O 0.223 3.246 -0.589", "H 0.982 -2.663 0.813", "H 0.685 0.942 1.518", "H -0.486 0.838 2.850", "H -1.028 1.326 1.218", "H 2.011 -1.275 -2.363", "H -0.972 -2.208 -1.108", "H -0.880 0.195 -0.965", "H -0.049 1.766 -1.313", "H 1.427 -1.261 -0.924", "H 0.625 0.388 -1.798", "H 0.919 3.766 -1.022", "H 0.548 3.100 0.314"], "intermediate 1": ["O 0.528 -1.978 0.268", "Si -0.484 -1.170 1.354", "F -1.803 -2.029 1.835", "F 0.407 -1.764 2.689", "C -0.301 0.614 1.870", "O -1.436 -0.589 -0.129", "O -1.820 -1.645 -1.045", "O -0.253 0.953 -1.714", "O 1.710 -0.699 -1.856", "O 0.575 3.123 -0.546", "H 1.168 -2.572 0.687", "H 0.754 0.913 1.749", "H -0.546 0.716 2.939", "H -0.925 1.315 1.298", "H 1.695 -1.273 -2.638", "H -0.980 -2.133 -1.160", "H -0.795 0.382 -1.018", "H 0.053 1.809 -1.258", "H 1.348 -1.249 -1.117", "H 0.575 0.377 -1.885", "H 0.510 3.002 0.416", "H 0.021 3.897 -0.738"], "saddle 2": ["O 0.131 -1.670 1.841", "Si 1.261 -0.879 0.895", "F 1.504 0.376 1.968", "F 2.799 -1.419 1.096", "C 0.962 -2.111 -0.667", "O 0.798 0.096 -0.398", "O 0.627 1.774 -0.168", "O -1.806 1.712 0.604", "O -2.426 -0.908 0.964", "O 0.709 2.424 -2.691", "H 0.061 -1.350 2.754", "H -0.070 -2.155 -1.030", "H 1.667 -1.984 -1.496", "H 1.199 -3.044 -0.125", "H -1.571 -1.303 1.245", "H -0.357 1.790 0.149", "H 0.624 2.042 -1.148", "H -2.062 0.760 0.740", "H 0.235 1.779 -3.240", "H -1.932 2.140 1.466", "H -2.641 -1.345 0.126", "H 0.287 3.276 -2.886"], "the products' complex": ["O -1.527 1.666 0.245", "Si -0.587 2.140 -0.957", "F 0.780 2.756 -0.348", "F -1.277 3.408 -1.649", "C -2.074 -1.695 0.246", "O 2.332 1.312 1.653", "O -1.434 -0.754 1.112", "O 1.251 -1.098 1.016", "O 1.025 -1.142 -1.701", "O -0.239 1.097 -2.118", "H -1.506 0.710 0.595", "H -3.152 -1.481 0.254", "H -1.911 -2.725 0.602", "H -1.699 -1.605 -0.787", "H 1.950 1.929 1.005", "H -0.463 -0.945 1.143", "H 1.695 -1.805 1.509", "H 1.697 -0.251 1.280", "H 3.291 1.369 1.514", "H 1.147 -1.211 -0.721", "H 0.237 0.220 -1.951", "H 0.462 -1.895 -1.940"], "saddle 3": ["O 0.274 -0.112 -0.798", "Si -0.710 -0.267 0.559", "F -0.856 -1.781 1.197", "F 0.599 0.018 1.642", "C -1.706 1.175 1.188", "O -2.030 -2.015 -1.181", "O -2.141 -0.702 -0.562", "O -1.289 0.500 -2.596", "O 2.899 0.370 -0.754", "O 3.259 -0.511 1.828", "H 1.246 0.106 -0.714", "H -2.112 0.923 2.183", "H -1.057 2.055 1.311", "H -2.550 1.441 0.537", "H -2.060 -2.608 -0.409", "H -1.944 0.124 -1.892", "H -1.445 1.459 -2.683", "H -0.428 0.344 -2.000", "H 3.122 1.313 -0.790", "H 3.187 0.070 0.142", "H 3.455 -1.457 1.902", "H 2.284 -0.445 1.893"], "intermediate 2": ["O 0.454 0.903 0.023", "Si 0.522 -0.344 -1.191", "F 0.044 0.133 -2.692", "F 2.095 0.209 -1.536", "C 1.080 -2.079 -0.805", "O -2.130 0.270 -0.997", "O -1.163 -0.794 -0.792", "O -1.112 1.024 1.989", "O 2.403 2.489 0.570", "O -1.875 -1.547 1.720", "H 1.246 1.522 0.201", "H 1.565 -2.506 -1.698", "H 1.841 -2.047 -0.009", "H 0.269 -2.751 -0.493", "H -2.391 0.133 -1.925", "H -1.651 -1.410 0.765", "H -0.242 0.959 0.802", "H -1.506 0.112 2.031", "H 3.117 2.440 -0.087", "H 2.115 3.417 0.558", "H -1.858 1.624 1.832", "H -2.821 -1.757 1.735"], "saddle 4": ["O 0.355 -0.889 1.035", "Si 1.339 0.174 0.221", "F 1.166 1.350 1.395", "F 2.941 0.006 0.574", "C 1.544 -0.891 -1.460", "O 0.775 1.184 -1.028", "O 0.214 2.712 -0.658", "O -2.030 2.311 0.285", "O -1.972 0.210 1.908", "O -0.372 -3.327 0.062", "H 0.140 -1.759 0.618", "H 0.606 -1.139 -1.971", "H 2.273 -0.484 -2.170", "H 1.962 -1.809 -1.010", "H -1.883 0.470 2.838", "H -0.785 2.523 -0.266", "H 0.096 3.042 -1.569", "H -2.025 1.524 0.910", "H 0.387 -3.836 -0.265", "H -2.671 2.094 -0.411", "H -1.114 -0.229 1.676", "H -0.949 -3.235 -0.713"]}, "run_times": ["search by a learned potential (OrbMol-v2) plus a model of solvation, 2 runs (13 to 22 atoms): 121 to 1,146 s each on 16 vCPUs (AMD EPYC, Intel Xeon).", "convergence of saddles, with the descents to their ends, by B3LYP-D4 in C-PCM water, in PySCF, 9 runs (22 atoms): 37 to 758 s each on 8 vCPUs (AMD EPYC, Intel Xeon).", "relaxation of the lowest candidates by B3LYP-D4 in C-PCM water, in PySCF, 4 runs (22 atoms): 192 to 302 s each on 8 vCPUs (AMD EPYC, Intel Xeon).", "vibrations by B3LYP-D4 in C-PCM water, in PySCF, 8 runs (22 atoms): 391 to 841 s each on 16 vCPUs (AMD EPYC, Intel Xeon).", "def2-TZVPD single points in PySCF, in four functionals in SMD water, and in ωB97M-V also in C-PCM and a vacuum, 15 runs (3 to 22 atoms): 18 to 889 s each on 4 vCPUs (AMD EPYC, Intel Xeon).", "search by a learned potential (OrbMol-v2) plus a model of solvation, 4 runs (3 to 10 atoms): 10 to 208 s each on 4 vCPUs (AMD EPYC, Intel Xeon).", "relaxation of the lowest candidates by B3LYP-D4 in C-PCM water, in PySCF, 5 runs (3 to 13 atoms): 17 to 130 s each on 4 vCPUs (AMD EPYC, Intel Xeon).", "vibrations by B3LYP-D4 in C-PCM water, in PySCF, 5 runs (3 to 13 atoms): 7 to 184 s each on 4 vCPUs (AMD EPYC, Intel Xeon)."]}